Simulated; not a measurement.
{"formula": "C16H14ClNO3S", "space_group": "P1", "property": "orbital make-up of the electronic states", "method": {"name": "r²SCAN+rVV10, with Löwdin's projections of the states", "program": "our DFT code", "known_error": "In our tests on 61 crystals, our DFT code and VASP agreed within 0.05 eV on a centre and 1 point on a share nine times in ten, but another choice of orbitals often changes a share by 10 to 60% of itself, and typically moves a centre by 0.1 eV, or by 0.3 for an early metal's d and 0.7 for a metal's p."}, "notes": ["Our DFT code projects the states on free atoms' orbitals, made orthogonal by Löwdin's method, and our own script averages over energy, so counts and shares are approximate.", "A shell's centre is the mean energy of the middle 80% of its filled states, over all its element's atoms, and its marks are the means around their 10% and 90% points. Its count includes its share of the bonds, so a formally empty shell has one too.", "What a shell has below the lowest energy that is counted, as in the 2s bands of N, O and F, is left out, so its count can be short.", "Energies are from the valence-band top, and states are counted down to −12 eV. A shell may have gaps between its marks, so its centre is a mean and needn't be a level. Weight in a distant band can pull a mark far out, and the centre too.", "The shares of the highest filled and the lowest empty state are means over any states that are degenerate with them. Those within 0.3 eV can differ, since a flatter band nearby can outweigh that state.", "The rest of the states lies in shells that aren't named, such as most elements' outer s, or in no orbital, as between the atoms.", "The remaining notes are on the crystal's structure and ground state.", "In a crystal of molecules, the gap in r²SCAN+rVV10 was typically 35 to 45% narrower than by G₀W₀ in our tests."], "structure": {"cell": {"a": 3.968, "b": 7.446, "c": 12.333, "alpha": 97.1, "beta": 92.77, "gamma": 99.51}, "sites": [["C", "1a", 0, 0, 0], ["C", "1a", 0.0004, 0.2861, 0.3963], ["C", "1a", 0.2026, 0.1301, 0.5183], ["C", "1a", 0.1903, 0.2931, 0.5891], ["C", "1a", 0.3136, 0.9825, 0.5606], ["C", "1a", 0.2925, 0.3115, 0.6997], ["C", "1a", 0.4068, 1.0029, 0.6715], ["C", "1a", 0.4012, 0.1646, 0.7417], ["C", "1a", 0.4786, 0.8108, 0.2659], ["C", "1a", 0.6651, 0.5428, 0.1838], ["C", "1a", 0.7179, 0.4328, 0.0876], ["C", "1a", 0.7465, 0.4921, 0.2855], ["C", "1a", 0.844, 0.2688, 0.0943], ["C", "1a", 0.9147, 0.5357, 0.9255], ["C", "1a", 0.8838, 0.3322, 0.2912], ["C", "1a", 0.9272, 0.2186, 0.1958], ["H", "1a", 0.0161, 0.9454, 0.9149], ["H", "1a", 0.0284, 0.4163, 0.8978], ["H", "1a", 0.0339, 0.096, 0.2027], ["H", "1a", 0.1097, 0.6392, 0.9737], ["H", "1a", 0.2542, 0.0235, 0.0429], ["H", "1a", 0.3234, 0.856, 0.5081], ["H", "1a", 0.2865, 0.4377, 0.7528], ["H", "1a", 0.2914, 0.7353, 0.3134], ["H", "1a", 0.3749, 0.9245, 0.238], ["H", "1a", 0.4827, 0.1753, 0.8277], ["H", "1a", 0.7161, 0.8659, 0.3163], ["H", "1a", 0.7041, 0.5764, 0.3599], ["H", "1a", 0.8114, 0.5913, 0.8559], ["H", "1a", 0.8232, 0.9032, 0.0393], ["O", "1a", 0.5382, 0.6967, 0.1695], ["O", "1a", 0.6309, 0.4847, 0.9896], ["O", "1a", 0.8765, 0.1688, 0.997], ["N", "1a", 0.0979, 0.1314, 0.4109], ["S", "1a", 0.0385, 0.4485, 0.5149], ["Cl", "1a", 0.5342, 0.8179, 0.7264]], "relaxed_in": "r²SCAN+rVV10", "starting_structure": "a measured one from the Crystallography Open Database"}, "values": {"filled_shells": {"C 2p": {"electrons_per_atom": 2.7, "centre_eV": -5.38, "lower_mark_eV": -9.3, "upper_mark_eV": -1.3}, "H 1s": {"electrons_per_atom": 0.7, "centre_eV": -5.71, "lower_mark_eV": -9.4, "upper_mark_eV": -2.9}, "O 2p": {"electrons_per_atom": 4.2, "centre_eV": -4.6, "lower_mark_eV": -8.2, "upper_mark_eV": -1.1}, "N 2p": {"electrons_per_atom": 3.6, "centre_eV": -3.95, "lower_mark_eV": -9.2, "upper_mark_eV": -1.3}, "S 3p": {"electrons_per_atom": 3.8, "centre_eV": -3.73, "lower_mark_eV": -7.7, "upper_mark_eV": -1.0}, "Cl 3p": {"electrons_per_atom": 5.1, "centre_eV": -3.62, "lower_mark_eV": -6.8, "upper_mark_eV": -2.0}}, "shares_within_0.3_eV_of_the_valence_band_top_percent": {"C 2p": 66, "O 2p": 22, "N 2p": 4, "S 3p": 3, "H 1s": 2, "Cl 3p": 1, "the rest": 2}, "shares_within_0.3_eV_of_the_conduction_band_bottom_percent": {"C 2p": 75, "N 2p": 11, "S 3p": 8, "O 2p": 1, "H 1s": 1, "the rest": 4}, "shares_of_the_highest_filled_state_percent": {"C 2p": 67, "O 2p": 22, "N 2p": 4, "S 3p": 2, "H 1s": 2, "Cl 3p": 1, "the rest": 2}, "shares_of_the_lowest_empty_state_percent": {"C 2p": 75, "N 2p": 10, "S 3p": 8, "O 2p": 1, "H 1s": 1, "the rest": 4}}, "ground_state": {"method": "r²SCAN+rVV10", "program": "our DFT code", "energy_above_hull_meV_per_atom": 275, "magnetic_order": "none"}, "notes_on_the_results": {"notes": ["The remaining notes are on the crystal's structure and ground state.", "Its volume ends 7% smaller than in the measured structure from which it began. The calculation leaves out thermal and zero-point expansion."]}, "run_times": {"this_property": ["Our DFT code, r²SCAN+rVV10 single point with density of states (36 atoms, 84 k-points, 560-point k-mesh for the density of states): 3.8 min on 16 vCPUs (Intel Xeon)."]}}